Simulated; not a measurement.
{"material": "amorphous Si₆₁Al₃₃B₆ oxide", "family": "silicate glasses and oxynitrides", "design": {"base": "Si", "second": "B", "second_percent": 6, "third": "Al", "third_percent": 33, "fourth": null, "fourth_percent": 0, "nitrogen": 0}, "nominal_atomic_percent": {"Al": 11.76, "B": 2.14, "O": 64.35, "Si": 21.75}, "method": "The learned potential PET-MAD-S 1.6 cooled 6 melts of about 100 atoms (starting temperature 4200 to 4500 K) at 120 K/ps, with its pressure corrected to DFT's, to 45% of their starting temperature, and then to 300 K in a few ps. r²SCAN+rVV10 then relaxed each glass's atoms and volume at 0 K. Springs kept the hot anions from pairing. So fast a quench leaves more disorder than a real glass has, and the composition may really crystallise or unmix. VASP then calculated the cells in r²SCAN+rVV10 at one k-point, without spin. A cell counts as relaxed if no force is over 0.15 eV/Å. A learned potential proposes how the ions follow a strain or a field, and directions in which it slides are pinned. That can leave one cell's modulus a fifth too high. The moduli are Voigt's averages, an upper bound. Neighbours are counted within 1.32 times the cation's usual distance to its three nearest anions, and their means are over the cations. The mean bond length averages each kind of bond's median. The formation energy is from the elements' crystals and molecules, whose runs had their own cutoff and k-meshes, with no correction. The electrons' responses are plain r²SCAN's. The spectrum is of independent electrons on a finer mesh, with the empty bands raised by HSE06's shift. Tauc's line is fitted where α is 30,000 to 200,000 per cm, and no gap is given where it ends well below the cells' lowest transitions. The index is at 633 nm, from ε∞ in a finite field, with that spectrum's dispersion.", "check_against_measurements": {"summary": "Against measurements on dense films and bulk glasses of oxides and oxynitrides, this method's mean error, and its root-mean-square error in a change, were: density 1% low and 5% (45 cases); Young's modulus 18% low and 21% (29 cases); index 1% high and 3% (34 cases); dielectric constant κ 3% low and 37% (76 cases); Tauc gap 13% low and 23% (31 cases, and 1 with no value). Over amorphous materials of all sorts, they were 1% high and 2% for 50 bond lengths, and 1% high and 13% for 53 coordination numbers. No formation energy or thermal conductivity was compared.", "properties": {"density": {"bar": "met", "least_change_taken_as_resolved": "12%"}, "Young's modulus": {"bar": "missed, with an error in a change of 21% (23% among films), against a bar of 11% and 64% for predicting no change", "least_change_taken_as_resolved": "26%"}, "refractive index": {"bar": "missed, with an error in a change of 4.1% among films, against a bar of 3.5% and 19% for predicting no change", "least_change_taken_as_resolved": "7%"}, "dielectric constant κ": {"bar": "missed, with an error in a change of 37% (45% among films), against a bar of 15% and 90% for predicting no change", "least_change_taken_as_resolved": "57%"}, "Tauc gap": {"bar": "missed, with an error in a change of 23%, against a bar of 9% and 39% for predicting no change", "least_change_taken_as_resolved": "26%"}, "mean bond length": {"bar": "missed, with an error in a change of 2.7% among films, against a bar of 2% and 22% for predicting no change", "least_change_taken_as_resolved": "4%"}, "mean coordination number": {"bar": "missed, with an error in a change of 13% (15% among films), against a bar of 10% and 69% for predicting no change", "least_change_taken_as_resolved": "17%"}}}, "density_g_per_cm3": {"mean": 2.368, "standard_error": 0.067, "cells": 6}, "youngs_modulus_gpa": {"mean": 71.502, "standard_error": 7.195, "cells": 6}, "refractive_index": {"mean": 1.511, "standard_error": 0.022, "cells": 4}, "static_dielectric_constant": {"mean": 4.702, "standard_error": 0.284, "cells": 4}, "tauc_gap_ev": {"mean": 6.588, "standard_error": 0.099, "cells": 4}, "mean_coordination": {"mean": 3.977, "standard_error": 0.028, "cells": 6}, "mean_bond_length_angstrom": {"mean": 1.657, "standard_error": 0.004, "cells": 6}, "formation_energy_ev_per_atom": {"mean": -2.972, "standard_error": 0.006, "cells": 6}, "reuss_lower_bound_on_youngs_modulus_gpa": 62.98, "neighbours": {"Al": {"O": {"number": 4.113, "median_distance_angstrom": 1.766}}, "B": {"O": {"number": 2.923, "median_distance_angstrom": 1.364}}, "O": {"Al": {"number": 0.753, "median_distance_angstrom": 1.766}, "B": {"number": 0.098, "median_distance_angstrom": 1.364}, "Si": {"number": 1.353, "median_distance_angstrom": 1.618}}, "Si": {"O": {"number": 4.008, "median_distance_angstrom": 1.618}}}, "spectrum": {"note": "Near and below the gap it includes the defect states that so fast a quench leaves.", "photon_energy_ev": [5.6, 6.1, 6.6, 7.1, 7.6, 8.1, 8.6, 9.1, 9.6], "epsilon_2": [0.0, 0.002, 0.015, 0.053, 0.148, 0.288, 0.45, 0.635, 0.883]}, "notes_on_the_results": {"remarks": ["HSE06's highest filled and lowest empty levels at Γ, which may be a defect's, lie 6.03, 6.16, 5.85, 6.18 eV apart in the cells. It puts the six levels on each side of the gap 1.16 eV further apart, on average, than r²SCAN does.", "Tauc's line is fitted to the cells' mean r²SCAN spectrum of independent electrons, raised by that much, where α is 30,000 to 200,000 cm⁻¹. α first reaches 10,000 cm⁻¹ at 7.05 eV and 100,000 cm⁻¹ at 8.55 eV.", "The cells' own indices are 1.496, 1.519, 1.462, 1.565, and those cells' mean density is 2.375 g/cm³."]}, "run_times": ["melt and quench on the learned potential PET-MAD-S 1.6 (with VASP's single points, to correct its pressure), 6 runs (98 to 101 atoms): 3,897 to 7,786 s each on 4 vCPUs (AMD EPYC, Intel Xeon).", "r²SCAN+rVV10 relaxation in VASP, 6 runs (98 to 101 atoms): 296 to 441 s each on 16 vCPUs (AMD EPYC, Intel Xeon).", "r²SCAN response to a field in VASP, 4 runs (101 atoms): 917 to 1,283 s each on 16 vCPUs (AMD EPYC, Intel Xeon).", "r²SCAN+rVV10 force constants in VASP, 4 runs (101 atoms): 454 to 623 s each on 16 vCPUs (AMD EPYC).", "r²SCAN+rVV10 elastic constants in VASP, 6 runs (98 to 101 atoms): 842 to 1,366 s each on 16 vCPUs (AMD EPYC).", "HSE06 levels in VASP, 4 runs (101 atoms): 135 to 182 s each on 16 vCPUs (AMD EPYC).", "r²SCAN optical spectrum in VASP, 4 runs (101 atoms): 493 to 1,253 s each on 16 vCPUs (AMD EPYC, Intel Xeon).", "r²SCAN response to a field in VASP (again, by damped steps, as the Born charges had missed their sum rule), 2 runs (101 atoms): 2,140 to 3,273 s each on 16 vCPUs (AMD EPYC)."]}